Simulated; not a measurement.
{"formula": "CuRe2O8·4H2O", "space_group": "P-1", "property": "refractive index and optical absorption", "method": {"name": "r²SCAN+rVV10 by independent particles, moved to HSE06's gap, without excitons, local fields, phonons or spin–orbit coupling", "program": "dft", "known_error": "We have no test on magnets, and in our tests on 54 other crystals with direct gaps over 1.2 eV, it missed the refractive index measured below the gap by 3% on average."}, "notes": ["The onsets share the error of HSE06's gap. In our tests on nine magnetic oxides of copper, HSE06's gap was always wider than the measured one, by 1.4 eV on average.", "Coordinates of k are in the reciprocal axes of the conventional cell.", "The remaining notes are on the crystal's structure and ground state.", "Without a U, the gap in r²SCAN+rVV10 of a compound with moments on an open d shell can be several times too narrow.", "r²SCAN+rVV10 can choose the wrong magnetic order, or give one to a crystal that really has none."], "caution": "Some of these results are doubtful; see the notes after them.", "values": {"refractive_index_at_long_wavelengths": 1.72, "electronic_permittivity": 2.96, "refractive_index_at_589_nm": 1.74, "refractive_index_at_589_nm_by_polarisation": {"at 29° from a": 1.72, "at 56° from b": 1.75, "at 14° from c": 1.76}, "birefringence_at_long_wavelengths": 0.038, "birefringence_at_589_nm": 0.04, "abbe_number": 50, "onset_of_direct_absorption_at_1_per_μm_eV": 6.19, "onset_above_band_gap_eV": 1.43, "onset_of_direct_absorption_at_10_per_μm_eV": 6.26, "direct_absorption_at_589_nm_per_μm": 0, "efficiency_of_an_ideal_solar_cell_0.5_μm_thick_by_direct_absorption_percent": 0.0}, "structure": {"cell": {"a": 6.661, "b": 6.433, "c": 7.149, "alpha": 119.65, "beta": 93.61, "gamma": 105.82}, "sites": [["Cu", "1a", 0, 0, 0], ["Re", "2i", 0.44, 0.6258, 0.3003], ["O", "2i", 0.023, 0.9, 0.2155], ["O", "2i", 0.125, 0.7437, 0.8216], ["O", "2i", 0.2814, 0.2706, 0.615], ["O", "2i", 0.336, 0.3076, 0.2138], ["O", "2i", 0.3373, 0.7963, 0.5201], ["O", "2i", 0.3671, 0.6605, 0.0843], ["H", "2i", 0.1033, 0.1757, 0.7453], ["H", "2i", 0.1245, 0.0402, 0.3565], ["H", "2i", 0.2157, 0.7166, 0.9149], ["H", "2i", 0.2053, 0.7659, 0.7187]], "relaxed_in": "r²SCAN+rVV10", "starting_structure": "a calculated one from the Materials Project"}, "ground_state": {"method": "r²SCAN+rVV10", "program": "dft", "energy_above_hull_meV_per_atom": 0, "magnetic_order": "ferromagnetic", "kind_of_order_is_decided_in_this_method": false}, "notes_on_the_results": {"notes": ["Every transition is moved up by 2.99 eV, which makes the least direct gap 4.80 eV, as in HSE06. The band gap in HSE06 is 4.76 eV, and without phonons nothing is absorbed between the two.", "The transition across r²SCAN+rVV10's least direct gap, at the zone-boundary point k = (0, 0.5, 0), is forbidden or nearly so: its Kane energy 2|p|²/m is under 0.01 eV. No transition at that point up to 3.0 eV higher has a mean Kane energy of 1 eV.", "Direct absorption that is under 1 per μm, but can still matter in a thick piece, begins at the least direct gap of 4.80 eV.", "Some polarisation reaches 1 per μm at 4.81 eV, but from 4.89 to 6.04 eV none does, and only at 6.24 eV do they all. The first polarisation lies at 20° from b and the last at 42° from b, 62° apart. In between, the strongest absorption falls back to 0.00 per μm, at 5.05 eV.", "Up to 12 eV, the mean ε₂, smoothed by 0.1 eV, has peaks of 0.86 at 6.4 eV, 1.1 at 7.1 eV, 6.3 at 8.2 eV and 3.1 at 11.4 eV.", "The shift exceeds the gap that it corrects, so the strength of the absorption near the edge is uncertain. Where that absorption is strong, the index is uncertain too, even at long wavelengths. In a magnet one shift for all transitions is crude, and those within an ion's own shell, which colour many such crystals, are missing. If p, d or f levels of Re form a band edge, spin–orbit coupling mixes them, which can brighten a weak or forbidden transition, though not one that parity forbids, and can shrink the spread between polarisations.", "A weaker band lies below the main absorption, and the onset at 1 per μm may be either's.", "The remaining notes are on the crystal's structure and ground state.", "The magnetic order is undecided, since the lowest states are too close to rank with confidence."]}, "run_times": {"this_property": ["HSE06 single point with band energies (23 atoms, 36 k-points, bands at 8 k-points, spin-polarised): 1.8 min on 16 vCPUs (Intel Xeon).", "r²SCAN+rVV10 single point with independent-particle optics (23 atoms, 180 k-points, 45-point k-mesh for the optics, 134 bands, k·p interpolation between the k-points, spin-polarised): 54 s on 16 vCPUs (Intel Xeon).", "r²SCAN+rVV10 single point with independent-particle optics (23 atoms, 180 k-points, 1 k-point for the optics, 41 empty bands, spin-polarised): 79 s on 16 vCPUs (Intel Xeon).", "Together these used 65 vCPU-minutes."]}}